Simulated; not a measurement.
{"fragment": "MoO2I2", "formula": "MoO2I2", "covered_by": "CO*, 8 in the cell, or 7.2 a nm²", "face": "Mo(321)", "about": "Part of a network of reactions for the thermal atomic layer deposition of Mo on itself. The slab was cut from the crystal at rev-vdW-DF2's lattice (a = 3.149 Å), and is 8.2 Å thick, with its lowest 45% of atoms held. It has narrow (110) terraces, between close-packed steps. In rev-vdW-DF2's tests of this slab with Cl, CO and an adatom, a finer k-mesh than the energies' moved an energy of adsorption by up to 0.02 eV (0.9%), a wider cell (where the site was the same) by 0.010 eV (0.5%), and more held layers by 0.007 eV (0.4%), where the percentages are of those energies' mean size.", "method": "Plane-wave PAW DFT in our DFT code. rev-vdW-DF2 made the structures and vibrations, from starts that learned potentials proposed, and r²SCAN+rVV10, optB88-vdW and RPBE are single points on those structures. optB88-vdW is close kin to rev-vdW-DF2, so their agreement shows little. RPBE has no dispersion, so it binds large fragments too weakly, to the slab and to each other. A star marks what is adsorbed. Energies are electronic, with no zero-point energy unless they say so. PET-MAD ran with D3 dispersion. The slab is Mo66, with its lowest 30 atoms held, in a cell of 1.11 nm² by 25 Å, with a dipole correction. Its k-mesh is 2×2 shifted for structures and 3×3 for energies, which are extrapolated from a Gaussian smearing of 0.2 eV. Each energy had a search for lower electronic states. rev-vdW-DF2's also tested for a magnet, and the other methods have spin only where it found one. In a bond or a structure the slab's atoms are marked (s) and the layer's (l), and z is from the slab's highest atom under the layer alone. Atoms count as bonded within 1.22 times the sum of their covalent radii plus 0.1 Å, and hollows of different stacking aren't told apart. Wavenumbers are with the slab held still, so by the reduced mass the stretch of a bond to one of its atoms is too low, by up to about half where that atom is much the lighter. The layer is held still too, so the stretch of a heavy atom's bond to one of its light atoms can be several times too low. The layer's copies are spectators, and whatever the equation names is added to them. Every structure has that same count, which stay whole on the slab but are arranged anew, and its energy is taken against the layer alone, as its own search arranged it, which needn't be the lowest way. What is added can squeeze the spectators into the rest of a small cell, which can cost more than on a wide face at this coverage. Only a metal atom that is added, bare or in a complex, may bond to spectators, and not if one of its ligands is their like. Any other bond to one counts as another species, and so as another step. Whether such a layer would form, or last at a process's temperature, isn't tested here.", "the_layer_alone_in_rev-vdW-DF2": {"copies_by_their_bonds": {"C to 4 Mo; O to 1 Mo": 4, "C to 3 Mo; O to 2 Mo": 2, "C to 2 Mo; O to 1 Mo": 1, "C to 2 Mo": 1}}, "known_errors": ["Against 9 binding energies of H, O and small molecules on Ru, Rh and Ir, derived from measurements, the mean absolute error was 0.33 eV (29% of the mean size) in rev-vdW-DF2, 0.49 (43%) in r²SCAN+rVV10, 0.33 (29%) in optB88-vdW and 0.29 (25%) in RPBE. In rev-vdW-DF2, all of them were too strong. RPBE's error is mostly that of NH₃ and two alkanes, which it binds too weakly or not at all. In rev-vdW-DF2, 7 differences between them of over 0.2 eV (0.61 on average) were 25% off, and 100% had the right sign. So rev-vdW-DF2 missed our pass mark (0.2 eV and 25%, with differences under 50% off and 85% right in sign). Trends between faces are barely tested. No measured case had a halogen, a precursor or a large ligand, or was on Mo or a compound.", "In all 26 whole reactions that were checked against tabulated enthalpies (of metal halides, carbonyls and RuO₄), all four methods put the way from the gaseous precursor to the film too far uphill, by a mean 1.6 to 1.9 eV a molecule (47% to 57% of the mean size). Their spread doesn't show this error, and how it's shared among the steps is unknown.", "That check is of clean faces. Among spectators only two values were checked, water's binding among O on Ru and CO's barrier to burning among O on Rh (with 0.44 of a layer, against the measured 0.5), and the mean absolute error was 0.18 eV (20% of the mean size) in rev-vdW-DF2, 0.33 (37%) in r²SCAN+rVV10, 0.18 (21%) in optB88-vdW and 0.27 (30%) in RPBE. These are too few for a pass.", "A lower arrangement may exist. A fragment that is no step's reactant has seldom had such a start.", "Of 161 random states and tops on covered faces, a search twice as long from another seed found one lower by over 0.1 eV for 29 (18%), by 1.12 eV at most, and only a higher one for 25. It found one for 1 of the 2 that had none.", "In 14 random cases with no spin in the narrower cells, VASP's r²SCAN+rVV10 gave the saddles' heights over their two ends within 0.008 eV of this program's on average (1.0% of their mean size), and 0.04 eV at worst."], "search": "The learned potential PET-MAD relaxed 56 starts, and then 32 changes to the lowest. The starts brought the free molecule down onto the layer or into a hole in it, or took its poses from the clean face, so a lower form may lie behind a barrier. One more had DFT's state on the clean face, held while the spectators settled. Some were set aside, as it broke up (11 starts). Another learned potential relaxed the lowest again. DFT relaxed 6 of the proposed structures.", "reaction": "MoO2I2(g) → MoO2I2*", "its_energy_eV": {"covered": {"rev-vdW-DF2": -4.69, "r²SCAN+rVV10": -5.04, "optB88-vdW": -4.64, "RPBE": -2.16, "range": "2.88 eV, 70% of their mean size (0.40 eV without RPBE)", "signs": "agree"}, "clean": {"rev-vdW-DF2": -7.06, "r²SCAN+rVV10": -7.81, "optB88-vdW": -6.9, "RPBE": -4.81}}, "rise_from_the_clean_face_eV": {"rev-vdW-DF2": 2.38, "r²SCAN+rVV10": 2.77, "optB88-vdW": 2.26, "RPBE": 2.64, "range": "0.51 eV, 20% of their mean size (0.51 eV without RPBE)", "signs": "agree"}, "entrance": "PET-MAD pressed the molecule through the layer onto the slab and lifted it off in several ways, and DFT relaxed only the highest point of the lowest one or two, with the height of its centre held and springs that keep its bonds from stretching far, which can raise it. A point whose layer then moved by over 0.8 Å is passed over, so the easiest way in may be lower. It lay 4.4 Å from the slab, and at -0.52 eV against the free molecule in rev-vdW-DF2. So no clear barrier over the gas was seen, but the potential may hide one further in. The layer moved by up to 0.3 Å in that relaxation, so a point further in may lie higher.", "in_rev-vdW-DF2": {"bonded": "Mo to 6 Mo; I to 1 Mo; I to 3 Mo; O to 3 Mo; O to 2 Mo", "bonded_on_the_clean_face": "Mo to 6 Mo; I to 1 Mo; I to 3 Mo; O to 3 Mo; O to 2 Mo", "bonds_to_the_slab_Å": {"Mo1–Mo(s)": [2.53, 2.65, 2.81, 2.95, 3.07, 3.1], "I2–Mo(s)": [2.92], "I3–Mo(s)": [2.77, 2.92, 3.01], "O4–Mo(s)": [2.08, 2.11, 2.16], "O5–Mo(s)": [2.02, 2.07]}, "own_bonds_Å": {"Mo1–I2": 2.67, "Mo1–I3": 3.13, "Mo1–O4": 2.08, "Mo1–O5": 2.04}, "bader_charge_e": -1.79, "bader_charges_e": {"Mo1": 0.84, "I2": -0.26, "I3": -0.28, "O4": -1.1, "O5": -1.0}, "work_function_eV": {"the_layer_alone": 5.71, "with_it": 5.6}, "wavenumbers_cm-1": "58 69 74 89 104 126 139 159 235 319 378 403 465 487 539", "to_the_nearest_spectators_Å": ["O5–C(l) 3.13", "I2–C(l) 3.22", "O4–O(l) 3.30"], "structure_Å": "Mo1 0.00 0.00 0.59; I2 -0.80 2.21 1.85; I3 2.97 0.27 1.52; O4 0.87 -1.89 0.42; O5 -1.57 -1.07 1.33; Mo(s) -0.95 0.36 -1.73; Mo(s) 1.11 -1.50 -1.70; Mo(s) 0.08 2.73 -0.88; Mo(s) 2.09 1.04 -0.99; Mo(s) -3.00 -0.33 0.02; Mo(s) -1.08 -2.29 -0.20; Mo(s) 4.01 -0.88 -0.96; Mo(s) 5.05 1.65 -0.16; Mo(s) 1.11 -3.92 -0.12; C(l) -2.00 -4.16 1.12; C(l) 1.90 3.95 1.72; O(l) 3.25 -4.12 0.90"}, "doubts": ["Some of these results are doubtful; see the notes after them."], "notes_on_the_results": {"doubts": ["On PET-MAD 11 of 56 starts of MoO2I2* broke up, so it may split where it reaches the slab, as most of those starts put it in a ready hole in the layer. Its state is only the lowest that stayed whole.", "On PET-MAD 84 of 112 starts of MoO2I2* on the clean face broke up, so it may split as it lands. Its state is only the lowest that stayed whole."]}, "run_times": ["a search for a fragment's layers with the learned potential PET-MAD (110 atoms): 4,876 s on 16 vCPUs (AMD EPYC).", "anneals by molecular dynamics, and relaxations with a learned potential, and not DFT (82 atoms): 76 s on one shared H100.", "relaxations with a learned potential, and not DFT, 2 runs (82 to 87 atoms): 1 to 2 s each on one shared H100.", "rev-vdW-DF2 relaxation of a slab in our DFT code, 11 runs (82 to 87 atoms): 141 to 546 s each on 16 vCPUs (AMD EPYC, Intel Xeon).", "rev-vdW-DF2 single point on a slab in our DFT code, with a search for lower electronic states, 7 runs (82 to 87 atoms): 33 to 601 s each on 16 vCPUs (AMD EPYC, Intel Xeon).", "a search for a fragment's poses with the learned potential PET-MAD (71 atoms): 1,011 s on 16 vCPUs (AMD EPYC).", "a search for a fragment's poses among spectators with the learned potential PET-MAD (87 atoms): 797 s on 16 vCPUs (AMD EPYC).", "a search for spectators' places around a held fragment with the learned potential PET-MAD (87 atoms): 171 s on 16 vCPUs (AMD EPYC).", "r²SCAN+rVV10 single point on a slab in our DFT code, with a search for lower electronic states, 4 runs (82 to 87 atoms): 170 to 260 s each on 16 vCPUs (AMD EPYC).", "optB88-vdW single point on a slab in our DFT code, with a search for lower electronic states, 4 runs (82 to 87 atoms): 65 to 126 s each on 16 vCPUs (AMD EPYC, Intel Xeon).", "RPBE single point on a slab in our DFT code, with a search for lower electronic states, 4 runs (82 to 87 atoms): 55 to 156 s each on 16 vCPUs (AMD EPYC, Intel Xeon).", "rev-vdW-DF2 force constants of an adsorbate by finite differences in our DFT code (87 atoms): 413 s on 16 vCPUs (AMD EPYC).", "rev-vdW-DF2 relaxation with a molecule's height held in our DFT code, with the learned potential PET-MAD choosing the steps (87 atoms): 169 s on 16 vCPUs (AMD EPYC)."]}